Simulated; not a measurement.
{"formula": "RuGe", "space_group": "P2_13", "property": "phonon-limited carrier mobility", "of": {"carriers": "electrons"}, "method": {"name": "An attempt at the iterated Boltzmann equation with all phonons and electron–phonon matrix elements in PBEsol at the structure given, dipoles and quadrupoles included, on bands that our own script fitted to HSE06's, with spin–orbit coupling in the bands but not in the permittivities", "program": "ABINIT 10.8.3, and our DFT code for HSE06's bands"}, "notes": ["The remaining notes are on the crystal's structure and ground state.", "In an intermetallic compound, boride, carbide or silicide of a transition metal, the gap in r²SCAN can be too wide as well as too narrow."], "caution": "Some of these results are doubtful; see the notes after them.", "structure": {"cell": {"a": 4.854}, "sites": [["Ru", "4a", 0.3727, 0.3727, 0.3727], ["Ge", "4a", 0.6639, 0.6639, 0.6639]], "relaxed_in": "r²SCAN", "starting_structure": "a calculated one from the Materials Project"}, "values": {"drift_mobility_300K_cm2_per_V_s": null}, "ground_state": {"method": "r²SCAN", "program": "our DFT code", "energy_above_hull_meV_per_atom": 7, "magnetic_order": "none"}, "notes_on_the_results": {"notes": ["No value is given, since with spin–orbit coupling, PBEsol leaves only 0.21 eV between the valence and conduction states at the band edge, and may even have them in the wrong order, and since our fit of PBEsol's bands to HSE06's misses some of HSE06's levels near the edge by too much. The valleys that are named are PBEsol's, so their places and number may be wrong, above all if it inverts the bands.", "The run's numbers follow all the same, and may be far off. Its mobility at 300 K came out at 9 cm²/(V s).", "Of the electrons, 67% lie in twelve valleys near k = (0.25, 0.25, 0) in the cell's reciprocal vectors and 33% in three valleys at X (29 meV further from the gap). HSE06 can misplace one valley against another by 0.1 eV, which could change the mobility severalfold. The valleys' places and number are PBEsol's.", "Averaged over the electrons at 300 K, their conductivity mass is 2.15 mₑ and their density-of-states mass, for all the valleys together, 9.36 mₑ. The mobility and that conductivity mass imply that they lose their momentum every 11 fs.", "With PBEsol's gap widened by 0.47 eV, and without spin–orbit coupling, the electronic permittivity is 36.5 and the static one 55.4. The difference between their inverses, 0.0094, and the polar phonons' energy set how strongly those of long wavelength scatter. The highest phonon has 39 meV. At shorter wavelengths the scattering keeps more of PBEsol's own screening.", "With a third as many wavevectors for the carriers, the mobility is 2% higher.", "The electrons are scattered so strongly that they may be trapped as polarons and hop. Their mobility would then be far lower than this.", "The remaining notes are on the crystal's structure and ground state.", "Learned potentials relaxed some other structures of this formula and put them higher, and DFT didn't calculate them, so one may still be lower."], "on_the_method": {"known_error": "It leaves out defects, dopants, polarons and two-phonon scattering, and our tests, in which ten mobilities came out 0.7 to 3.2 times those measured, had no run that failed a check, as this one did."}}, "run_times": {"this_property": ["ABINIT, PBEsol search for band valleys with its ground state (8 atoms, bands with spin–orbit coupling): 28 min on 32 vCPUs (Intel Xeon).", "ABINIT, PBEsol DFPT electron–phonon coupling with its ground state and iterative Boltzmann mobilities (8 atoms, 4×4×4 q-mesh, k-meshes up to 16×16×16 near the band edge, bands with spin–orbit coupling): 7.3 h on 60 vCPUs (AMD EPYC)."]}}